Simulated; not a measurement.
{"material": "amorphous ScYO₃ on GaAs", "family": "amorphous insulators on silicon, germanium and other cubic channels", "design": {"channel": "GaAs", "host": "Y", "guest": "Sc", "share": 0.5, "nitrogen": 0}, "what": "one periodic stack of amorphous ScYO₃ and GaAs(001), with two interfaces", "formula": "Ga48Sc26Y26As40O90", "method": "A stack is periodic, with two abrupt interfaces on GaAs(001), and has no native oxide, interlayer, hydrogen or fixed charge. Both of the channel's faces end in Ga. The insulator has just enough extra anions to take the electrons of the faces' cut bonds. The insulator was melted and quenched between the faces by the learned potential PET-MAD, with every mass set to 25 u, under restraints that keep the channel whole, its back bonds free of anions, the anions apart and the film unpolarised. Then r²SCAN relaxed it for up to about eight steps at one k-point, with the channel's inner planes held, and lined up the two sides by the potentials at their atoms. The insulator's edges are medians over 6 cells of the glass alone, which PET-MAD quenched and r²SCAN relaxed. They are from PBE0 with 1/ε∞ of exact exchange, in one snapshot of PET-MAD's zero-point and 300 K vibrations. The channel's edges are HSE06's at r²SCAN's lattice, with the valence edge raised as spin–orbit coupling raises r²SCAN's. The code is our DFT code, but for the channel's lattice and spin–orbit shift and the glass's ε∞, which are VASP's.", "check_against_measurements": {"summary": "This method failed its check, against internal photoemission from one group on 12 channels and photoemission from seven groups on silicon. Between channels, a change in the insulator's conduction edge over the channel's valence edge was 0.68 eV off (root mean square), where 0.5 was allowed and predicting no change gives 0.70. A change of insulator was 0.69 eV off for electrons, against 0.64, and 0.87 for holes, against 0.92. Without silica, both were about twice as far off as predicting no change. Against internal photoemission, the conduction edges of insulators other than silica lay 0.5 eV too low on silicon, on average, and 0.5 eV too high on germanium. Barriers for holes were 0.7 eV too high on average, and Al₂O₃'s and HfO₂'s on silicon 0.9 to 2.3 eV too high. Nine of the alloy channels weren't compared, SiGe among them. The channel's gap, which the barrier for electrons subtracts, is unchecked, as are the density, the permittivity and the bonds.", "properties": {}}, "caveats": ["The potential feels no long-range field, and it sets where the ions near the interface end up, and so the interface's dipole. Melting eight pairs again in r²SCAN moved their mean barriers by up to 0.7 eV, and the standard errors leave that out.", "A stack has a gap if r²SCAN gives it over 0.3 eV at its one k-point. The others are averaged in, and the mean is unsound if they are the majority.", "By our own rule, a cell is partly crystallised if its cations' strongest Bragg peak is over half a perfect crystal's. Glassy ones have 0.15 to 0.4 of it, and some lie between.", "The hybrid's gaps of these glasses can miss those of real films by about 2 eV either way. Silica's is 9.9 eV against a measured 8.9 (Afanas'ev and Stesmans, 2000)."], "this_stack": {"electron_barrier_ev": 2.155, "hole_barrier_ev": 2.491, "r2scan_gap_at_one_k_point_ev": 1.708}, "mean_of_all_stacks": {"electron_barrier_ev": 1.912, "hole_barrier_ev": 2.736, "percent_with_a_gap": 100.0}, "partly_crystallised": false, "strongest_bragg_peak_of_the_cations": 0.239, "mean_atom_of_the_channel_faces": {"bonds_to_insulator_anions": 1.938, "bonds_to_insulator_cations": 0.0, "bonds_along_the_face": 0.0, "share_with_under_four_bonds": 0.125}, "largest_force_left_ev_angstrom": 0.069, "quench_ps": 13.8, "structure_from_learned_potential": {"lattice_angstrom": [[11.336, 0.0, 0.0], [0.0, 11.336, 0.0], [0.0, 0.0, 31.946]], "sites_fractional": [["Ga", 0.0191, 0.0256, 0.4484], ["Ga", 0.2581, 0.2043, 0.4502], ["Ga", 0.9801, 0.4695, 0.4518], ["Ga", 0.2441, 0.7917, 0.445], ["Ga", 0.4957, 0.9575, 0.443], ["Ga", 0.7693, 0.2627, 0.4493], ["Ga", 0.4852, 0.5178, 0.4463], ["Ga", 0.719, 0.7105, 0.4464], ["As", 0.1332, 0.3628, 0.4081], ["As", 0.3833, 0.1059, 0.4], ["As", 0.1144, 0.8891, 0.3979], ["As", 0.3536, 0.6314, 0.4012], ["As", 0.6159, 0.3737, 0.4069], ["As", 0.877, 0.1303, 0.4022], ["As", 0.6347, 0.8605, 0.3983], ["As", 0.874, 0.6119, 0.4042], ["Ga", 0.0049, 0.2525, 0.3574], ["Ga", 0.2505, 0.9997, 0.3533], ["Ga", 0.994, 0.7457, 0.3564], ["Ga", 0.2434, 0.4946, 0.3575], ["Ga", 0.5001, 0.249, 0.3574], ["Ga", 0.7526, 0.0012, 0.3561], ["Ga", 0.4936, 0.7444, 0.3557], ["Ga", 0.7438, 0.4947, 0.3573], ["As", 0.125, 0.125, 0.3105], ["As", 0.375, 0.375, 0.3105], ["As", 0.125, 0.625, 0.3105], ["As", 0.375, 0.875, 0.3105], ["As", 0.625, 0.125, 0.3105], ["As", 0.875, 0.375, 0.3105], ["As", 0.625, 0.625, 0.3105], ["As", 0.875, 0.875, 0.3105], ["Ga", 0.0, 0.0, 0.2662], ["Ga", 0.25, 0.25, 0.2662], ["Ga", 0.0, 0.5, 0.2662], ["Ga", 0.25, 0.75, 0.2662], ["Ga", 0.5, 0.0, 0.2662], ["Ga", 0.75, 0.25, 0.2662], ["Ga", 0.5, 0.5, 0.2662], ["Ga", 0.75, 0.75, 0.2662], ["As", 0.125, 0.375, 0.2218], ["As", 0.375, 0.125, 0.2218], ["As", 0.125, 0.875, 0.2218], ["As", 0.375, 0.625, 0.2218], ["As", 0.625, 0.375, 0.2218], ["As", 0.875, 0.125, 0.2218], ["As", 0.625, 0.875, 0.2218], ["As", 0.875, 0.625, 0.2218], ["Ga", 0.0, 0.25, 0.1774], ["Ga", 0.25, 0.0, 0.1774], ["Ga", 0.0, 0.75, 0.1774], ["Ga", 0.25, 0.5, 0.1774], ["Ga", 0.5, 0.25, 0.1774], ["Ga", 0.75, 0.0, 0.1774], ["Ga", 0.5, 0.75, 0.1774], ["Ga", 0.75, 0.5, 0.1774], ["As", 0.125, 0.125, 0.1331], ["As", 0.375, 0.375, 0.1331], ["As", 0.125, 0.625, 0.1331], ["As", 0.375, 0.875, 0.1331], ["As", 0.625, 0.125, 0.1331], ["As", 0.875, 0.375, 0.1331], ["As", 0.625, 0.625, 0.1331], ["As", 0.875, 0.875, 0.1331], ["Ga", 0.0054, 0.0022, 0.0858], ["Ga", 0.2482, 0.2498, 0.0853], ["Ga", 0.012, 0.4892, 0.088], ["Ga", 0.2454, 0.7558, 0.0886], ["Ga", 0.5035, 0.999, 0.0868], ["Ga", 0.7471, 0.2524, 0.0867], ["Ga", 0.5024, 0.5033, 0.0871], ["Ga", 0.7517, 0.7457, 0.0893], ["As", 0.1131, 0.3556, 0.0375], ["As", 0.3901, 0.1343, 0.0402], ["As", 0.1496, 0.8945, 0.0378], ["As", 0.3649, 0.6261, 0.0464], ["As", 0.6367, 0.3873, 0.0386], ["As", 0.8643, 0.1184, 0.0407], ["As", 0.6221, 0.8599, 0.0433], ["As", 0.8902, 0.6242, 0.0467], ["Ga", 0.952, 0.231, 0.9837], ["Ga", 0.3162, 0.0068, 0.9844], ["Ga", 0.9837, 0.7888, 0.0115], ["Ga", 0.2488, 0.4892, 0.0027], ["Ga", 0.4935, 0.2836, 0.9939], ["Ga", 0.7549, 0.9691, 0.9986], ["Ga", 0.4735, 0.7557, 0.9994], ["Ga", 0.801, 0.4847, 0.9979], ["Y", 0.3811, 0.7378, 0.836], ["O", 0.5536, 0.0298, 0.5872], ["O", 0.7779, 0.3425, 0.7294], ["O", 0.5012, 0.0748, 0.7602], ["Y", 0.1746, 0.8235, 0.7734], ["Y", 0.1879, 0.026, 0.6385], ["O", 0.0738, 0.6801, 0.7386], ["O", 0.8831, 0.8741, 0.979], ["Sc", 0.0897, 0.2849, 0.7895], ["O", 0.3714, 0.3887, 0.9796], ["Sc", 0.1168, 0.7644, 0.6742], ["O", 0.6408, 0.7869, 0.8911], ["Sc", 0.6872, 0.1459, 0.9053], ["O", 0.8944, 0.3755, 0.9681], ["O", 0.5849, 0.3939, 0.5463], ["O", 0.304, 0.9534, 0.7928], ["O", 0.2393, 0.8794, 0.7051], ["O", 0.0448, 0.3354, 0.8588], ["O", 0.7892, 0.7646, 0.4961], ["O", 0.8637, 0.3773, 0.4773], ["Sc", 0.9858, 0.7526, 0.5], ["Y", 0.8977, 0.4671, 0.9016], ["Sc", 0.2253, 0.842, 0.5568], ["Sc", 0.6596, 0.6291, 0.9205], ["Y", 0.5169, 0.1569, 0.6333], ["O", 0.9927, 0.9541, 0.6496], ["O", 0.9537, 0.1451, 0.9344], ["O", 0.3853, 0.8497, 0.4649], ["O", 0.6548, 0.483, 0.6594], ["O", 0.7132, 0.7198, 0.6323], ["O", 0.2463, 0.3769, 0.6739], ["O", 0.7034, 0.0064, 0.9452], ["O", 0.5495, 0.865, 0.8082], ["O", 0.3996, 0.4395, 0.7482], ["O", 0.3584, 0.0856, 0.6639], ["Y", 0.4232, 0.0518, 0.5392], ["O", 0.3963, 0.8905, 0.8763], ["O", 0.5781, 0.4764, 0.9078], ["Sc", 0.7539, 0.3308, 0.6646], ["O", 0.7794, 0.9025, 0.5742], ["Y", 0.9622, 0.561, 0.6092], ["O", 0.9225, 0.4322, 0.661], ["O", 0.904, 0.2006, 0.6687], ["O", 0.1349, 0.2201, 0.6166], ["O", 0.8027, 0.8273, 0.7083], ["O", 0.2236, 0.5812, 0.9556], ["Sc", 0.1808, 0.4551, 0.8636], ["O", 0.5132, 0.6634, 0.9547], ["O", 0.4044, 0.4751, 0.614], ["O", 0.5857, 0.6364, 0.467], ["O", 0.9422, 0.94, 0.4887], ["Y", 0.6312, 0.9088, 0.7423], ["O", 0.5949, 0.704, 0.5595], ["O", 0.7492, 0.9974, 0.6569], ["O", 0.3897, 0.5027, 0.496], ["O", 0.7999, 0.577, 0.9506], ["O", 0.5325, 0.5887, 0.8242], ["Y", 0.9248, 0.0413, 0.7087], ["O", 0.1184, 0.1202, 0.6991], ["O", 0.9579, 0.7157, 0.5578], ["Y", 0.6486, 0.2118, 0.7532], ["O", 0.4325, 0.7223, 0.6297], ["Sc", 0.685, 0.6527, 0.695], ["O", 0.2046, 0.4355, 0.8032], ["O", 0.1603, 0.7934, 0.4962], ["O", 0.2904, 0.6604, 0.5508], ["Y", 0.7712, 0.3275, 0.5436], ["O", 0.3357, 0.3587, 0.88], ["Y", 0.4531, 0.7148, 0.5143], ["Sc", 0.8941, 0.9987, 0.8075], ["Sc", 0.5363, 0.9127, 0.9135], ["O", 0.3997, 0.2372, 0.5851], ["O", 0.2865, 0.0762, 0.9333], ["Sc", 0.4874, 0.595, 0.7632], ["O", 0.0977, 0.8569, 0.9196], ["O", 0.5775, 0.2646, 0.6885], ["O", 0.0045, 0.9225, 0.7593], ["Sc", 0.4196, 0.3452, 0.5312], ["Y", 0.1121, 0.1834, 0.5445], ["O", 0.3689, 0.2081, 0.4944], ["Y", 0.3072, 0.0666, 0.7319], ["Y", 0.7578, 0.9866, 0.5112], ["O", 0.0274, 0.0238, 0.8578], ["O", 0.397, 0.8672, 0.554], ["O", 0.19, 0.7881, 0.8427], ["O", 0.0602, 0.3798, 0.7357], ["Y", 0.6001, 0.5345, 0.5956], ["O", 0.7305, 0.1814, 0.4977], ["O", 0.5284, 0.8676, 0.6864], ["Y", 0.2097, 0.9706, 0.8728], ["Sc", 0.2922, 0.6286, 0.6146], ["Sc", 0.0771, 0.2765, 0.6759], ["O", 0.7178, 0.2483, 0.6091], ["O", 0.2251, 0.3536, 0.542], ["Y", 0.3674, 0.3105, 0.8071], ["Sc", 0.1601, 0.6945, 0.9051], ["Sc", 0.904, 0.4572, 0.7225], ["O", 0.1489, 0.5129, 0.594], ["O", 0.8369, 0.8233, 0.8042], ["Sc", 0.4564, 0.0126, 0.821], ["O", 0.9649, 0.7034, 0.6527], ["O", 0.3362, 0.6869, 0.766], ["Sc", 0.9365, 0.1944, 0.8646], ["Sc", 0.8424, 0.843, 0.6459], ["O", 0.7933, 0.5269, 0.5733], ["O", 0.1952, 0.8087, 0.6177], ["O", 0.564, 0.2999, 0.8059], ["Y", 0.8478, 0.1017, 0.6127], ["O", 0.5007, 0.6084, 0.6999], ["O", 0.8065, 0.057, 0.8661], ["O", 0.9532, 0.1766, 0.8002], ["O", 0.1275, 0.1276, 0.4751], ["Sc", 0.9053, 0.754, 0.7507], ["O", 0.4265, 0.8915, 0.9694], ["O", 0.2393, 0.2118, 0.7714], ["O", 0.6291, 0.7098, 0.7543], ["O", 0.2443, 0.637, 0.6774], ["O", 0.7695, 0.052, 0.7579], ["O", 0.2118, 0.0239, 0.5651], ["Y", 0.212, 0.5153, 0.7343], ["Sc", 0.1965, 0.5247, 0.5281], ["O", 0.0526, 0.5631, 0.4925], ["Y", 0.644, 0.4259, 0.8497], ["O", 0.539, 0.2256, 0.9422], ["Sc", 0.7757, 0.7219, 0.5582], ["Y", 0.3993, 0.5107, 0.9262], ["O", 0.3411, 0.1373, 0.8473], ["Sc", 0.3943, 0.1907, 0.9031], ["O", 0.8226, 0.6022, 0.7338], ["Y", 0.4591, 0.4256, 0.6821], ["Y", 0.6838, 0.7288, 0.8257], ["Y", 0.9273, 0.9585, 0.9154], ["Sc", 0.2596, 0.3531, 0.6096], ["O", 0.2997, 0.6035, 0.8767], ["O", 0.7661, 0.5709, 0.8637], ["O", 0.5662, 0.9837, 0.4942], ["O", 0.5459, 0.0715, 0.8804], ["O", 0.0545, 0.5678, 0.8872], ["O", 0.7847, 0.3024, 0.8794], ["Sc", 0.3929, 0.7576, 0.6898], ["O", 0.925, 0.1914, 0.5566], ["Y", 0.5663, 0.851, 0.613]]}, "structure_after_r2scan": {"lattice_angstrom": [[11.336, 0.0, 0.0], [0.0, 11.336, 0.0], [0.0, 0.0, 31.946]], "sites_fractional": [["Ga", 0.0204, 0.0266, 0.4476], ["Ga", 0.2549, 0.2059, 0.4503], ["Ga", 0.9781, 0.4737, 0.4511], ["Ga", 0.2428, 0.7912, 0.4452], ["Ga", 0.4916, 0.9606, 0.4429], ["Ga", 0.7691, 0.2643, 0.448], ["Ga", 0.4835, 0.521, 0.4461], ["Ga", 0.7174, 0.7113, 0.4461], ["As", 0.1321, 0.3648, 0.4082], ["As", 0.3811, 0.1083, 0.4], ["As", 0.115, 0.8893, 0.3975], ["As", 0.3532, 0.6331, 0.4006], ["As", 0.6144, 0.375, 0.4067], ["As", 0.8769, 0.1308, 0.4015], ["As", 0.6334, 0.8633, 0.3986], ["As", 0.872, 0.6135, 0.4034], ["Ga", 0.0053, 0.2532, 0.3573], ["Ga", 0.2509, 0.9999, 0.3533], ["Ga", 0.9941, 0.7461, 0.3566], ["Ga", 0.2432, 0.4947, 0.3574], ["Ga", 0.4997, 0.2492, 0.3573], ["Ga", 0.7526, 0.0012, 0.356], ["Ga", 0.4942, 0.7455, 0.3558], ["Ga", 0.7428, 0.4942, 0.3572], ["As", 0.125, 0.125, 0.3105], ["As", 0.375, 0.375, 0.3105], ["As", 0.125, 0.625, 0.3105], ["As", 0.375, 0.875, 0.3105], ["As", 0.625, 0.125, 0.3105], ["As", 0.875, 0.375, 0.3105], ["As", 0.625, 0.625, 0.3105], ["As", 0.875, 0.875, 0.3105], ["Ga", 0.0, 0.0, 0.2662], ["Ga", 0.25, 0.25, 0.2662], ["Ga", 0.0, 0.5, 0.2662], ["Ga", 0.25, 0.75, 0.2662], ["Ga", 0.5, 0.0, 0.2662], ["Ga", 0.75, 0.25, 0.2662], ["Ga", 0.5, 0.5, 0.2662], ["Ga", 0.75, 0.75, 0.2662], ["As", 0.125, 0.375, 0.2218], ["As", 0.375, 0.125, 0.2218], ["As", 0.125, 0.875, 0.2218], ["As", 0.375, 0.625, 0.2218], ["As", 0.625, 0.375, 0.2218], ["As", 0.875, 0.125, 0.2218], ["As", 0.625, 0.875, 0.2218], ["As", 0.875, 0.625, 0.2218], ["Ga", 0.0, 0.25, 0.1774], ["Ga", 0.25, 0.0, 0.1774], ["Ga", 0.0, 0.75, 0.1774], ["Ga", 0.25, 0.5, 0.1774], ["Ga", 0.5, 0.25, 0.1774], ["Ga", 0.75, 0.0, 0.1774], ["Ga", 0.5, 0.75, 0.1774], ["Ga", 0.75, 0.5, 0.1774], ["As", 0.125, 0.125, 0.1331], ["As", 0.375, 0.375, 0.1331], ["As", 0.125, 0.625, 0.1331], ["As", 0.375, 0.875, 0.1331], ["As", 0.625, 0.125, 0.1331], ["As", 0.875, 0.375, 0.1331], ["As", 0.625, 0.625, 0.1331], ["As", 0.875, 0.875, 0.1331], ["Ga", 0.0031, 0.0038, 0.0856], ["Ga", 0.2481, 0.2496, 0.085], ["Ga", 0.0099, 0.4911, 0.0879], ["Ga", 0.2444, 0.7566, 0.0885], ["Ga", 0.5021, 0.0005, 0.0867], ["Ga", 0.7464, 0.2527, 0.0864], ["Ga", 0.5016, 0.5036, 0.0871], ["Ga", 0.7503, 0.7473, 0.0892], ["As", 0.1107, 0.356, 0.0376], ["As", 0.3893, 0.1354, 0.0399], ["As", 0.1482, 0.8966, 0.0377], ["As", 0.3632, 0.6257, 0.0466], ["As", 0.6355, 0.3887, 0.0388], ["As", 0.8623, 0.1191, 0.0404], ["As", 0.6194, 0.8608, 0.0433], ["As", 0.8889, 0.6275, 0.0466], ["Ga", 0.9528, 0.2359, 0.9843], ["Ga", 0.3107, 0.0073, 0.9844], ["Ga", 0.9819, 0.7922, 0.0106], ["Ga", 0.2458, 0.4908, 0.0027], ["Ga", 0.49, 0.2872, 0.9939], ["Ga", 0.7513, 0.9707, 0.9984], ["Ga", 0.4699, 0.7571, 0.9997], ["Ga", 0.799, 0.4881, 0.9982], ["Y", 0.378, 0.7422, 0.8366], ["O", 0.5533, 0.0364, 0.5905], ["O", 0.7803, 0.3386, 0.7275], ["O", 0.4979, 0.0776, 0.7606], ["Y", 0.1707, 0.8275, 0.7738], ["Y", 0.1847, 0.0289, 0.6395], ["O", 0.0703, 0.6836, 0.7394], ["O", 0.8804, 0.8779, 0.9789], ["Sc", 0.0849, 0.2914, 0.7887], ["O", 0.3672, 0.3903, 0.9793], ["Sc", 0.112, 0.772, 0.6743], ["O", 0.631, 0.7889, 0.8915], ["Sc", 0.684, 0.1498, 0.9056], ["O", 0.8908, 0.3786, 0.9686], ["O", 0.5813, 0.3977, 0.5439], ["O", 0.2978, 0.9599, 0.7941], ["O", 0.2419, 0.8829, 0.7065], ["O", 0.0384, 0.3424, 0.8595], ["O", 0.7874, 0.7658, 0.4956], ["O", 0.8616, 0.3803, 0.4757], ["Sc", 0.9827, 0.7533, 0.5], ["Y", 0.8935, 0.4705, 0.9022], ["Sc", 0.2245, 0.8456, 0.5566], ["Sc", 0.6545, 0.6316, 0.921], ["Y", 0.5041, 0.1683, 0.6332], ["O", 0.011, 0.9286, 0.6594], ["O", 0.9529, 0.151, 0.9347], ["O", 0.3829, 0.8523, 0.4646], ["O", 0.6541, 0.4889, 0.6594], ["O", 0.7168, 0.7252, 0.63], ["O", 0.2419, 0.3834, 0.6725], ["O", 0.6974, 0.0094, 0.9454], ["O", 0.5432, 0.8677, 0.809], ["O", 0.3933, 0.444, 0.7478], ["O", 0.3539, 0.0876, 0.6646], ["Y", 0.4247, 0.0563, 0.5399], ["O", 0.3922, 0.8966, 0.8763], ["O", 0.5733, 0.4797, 0.9077], ["Sc", 0.7506, 0.3347, 0.6635], ["O", 0.7746, 0.9135, 0.5705], ["Y", 0.9599, 0.5609, 0.6078], ["O", 0.92, 0.431, 0.6598], ["O", 0.9007, 0.199, 0.6623], ["O", 0.1355, 0.2251, 0.6156], ["O", 0.7943, 0.819, 0.7084], ["O", 0.219, 0.5831, 0.9558], ["Sc", 0.1751, 0.4602, 0.8638], ["O", 0.5085, 0.6629, 0.9556], ["O", 0.4038, 0.4797, 0.6137], ["O", 0.5842, 0.6381, 0.4669], ["O", 0.9428, 0.9385, 0.487], ["Y", 0.6302, 0.9097, 0.7451], ["O", 0.5919, 0.7053, 0.5599], ["O", 0.7726, 0.9951, 0.6584], ["O", 0.385, 0.5062, 0.4949], ["O", 0.7956, 0.5805, 0.951], ["O", 0.5261, 0.5918, 0.825], ["Y", 0.9212, 0.047, 0.7064], ["O", 0.1133, 0.127, 0.6979], ["O", 0.9529, 0.7196, 0.5587], ["Y", 0.6444, 0.2157, 0.7527], ["O", 0.4273, 0.7309, 0.6307], ["Sc", 0.681, 0.6603, 0.6963], ["O", 0.1984, 0.4387, 0.8032], ["O", 0.1585, 0.793, 0.4963], ["O", 0.2922, 0.665, 0.5508], ["Y", 0.7681, 0.3356, 0.541], ["O", 0.3301, 0.3636, 0.88], ["Y", 0.4524, 0.7198, 0.5143], ["Sc", 0.8904, 0.0044, 0.8067], ["Sc", 0.5317, 0.9181, 0.9143], ["O", 0.3939, 0.2413, 0.5836], ["O", 0.2842, 0.0789, 0.9335], ["Sc", 0.482, 0.5972, 0.7639], ["O", 0.0951, 0.863, 0.9199], ["O", 0.5735, 0.2704, 0.6883], ["O", 0.9988, 0.9249, 0.76], ["Sc", 0.4145, 0.3485, 0.5296], ["Y", 0.1091, 0.1871, 0.5451], ["O", 0.3663, 0.2082, 0.4942], ["Y", 0.3026, 0.0706, 0.7329], ["Y", 0.7575, 0.9862, 0.5064], ["O", 0.0236, 0.0291, 0.8576], ["O", 0.3973, 0.8732, 0.5543], ["O", 0.1864, 0.7926, 0.843], ["O", 0.0559, 0.3845, 0.7346], ["Y", 0.6, 0.5339, 0.5945], ["O", 0.7311, 0.1824, 0.4963], ["O", 0.5358, 0.8644, 0.6872], ["Y", 0.2066, 0.976, 0.8721], ["Sc", 0.2887, 0.6355, 0.6152], ["Sc", 0.0692, 0.2813, 0.673], ["O", 0.7029, 0.2572, 0.6078], ["O", 0.2225, 0.3594, 0.5405], ["Y", 0.3623, 0.3155, 0.8075], ["Sc", 0.1559, 0.6997, 0.9051], ["Sc", 0.9007, 0.4609, 0.7211], ["O", 0.1482, 0.5178, 0.5929], ["O", 0.8241, 0.8309, 0.8026], ["Sc", 0.4526, 0.017, 0.822], ["O", 0.965, 0.694, 0.654], ["O", 0.333, 0.6919, 0.7666], ["Sc", 0.9329, 0.1991, 0.8647], ["Sc", 0.8497, 0.8377, 0.648], ["O", 0.7911, 0.5263, 0.5719], ["O", 0.1929, 0.808, 0.6169], ["O", 0.5598, 0.3077, 0.8047], ["Y", 0.8195, 0.1062, 0.6072], ["O", 0.4983, 0.6129, 0.7005], ["O", 0.8035, 0.0616, 0.8667], ["O", 0.9482, 0.1831, 0.8005], ["O", 0.1254, 0.1297, 0.4752], ["Sc", 0.9015, 0.7562, 0.7516], ["O", 0.4226, 0.8932, 0.9698], ["O", 0.2346, 0.2169, 0.7715], ["O", 0.6239, 0.7108, 0.7561], ["O", 0.245, 0.6418, 0.6782], ["O", 0.7665, 0.0562, 0.757], ["O", 0.2071, 0.0261, 0.5658], ["Y", 0.2069, 0.5203, 0.734], ["Sc", 0.1961, 0.531, 0.5271], ["O", 0.0485, 0.5672, 0.4922], ["Y", 0.6399, 0.4292, 0.8499], ["O", 0.5358, 0.2299, 0.9422], ["Sc", 0.7719, 0.7295, 0.5586], ["Y", 0.3945, 0.5142, 0.9261], ["O", 0.3383, 0.1432, 0.8476], ["Sc", 0.3902, 0.1956, 0.9036], ["O", 0.8166, 0.6025, 0.7356], ["Y", 0.4549, 0.434, 0.6819], ["Y", 0.6781, 0.7307, 0.8266], ["Y", 0.9266, 0.9653, 0.9159], ["Sc", 0.2556, 0.3617, 0.6087], ["O", 0.2943, 0.6081, 0.877], ["O", 0.7615, 0.5748, 0.864], ["O", 0.5629, 0.9864, 0.4942], ["O", 0.5421, 0.0765, 0.8803], ["O", 0.0488, 0.5738, 0.8873], ["O", 0.7797, 0.3061, 0.8798], ["Sc", 0.3904, 0.7626, 0.6913], ["O", 0.9215, 0.1996, 0.5573], ["Y", 0.564, 0.853, 0.6138]]}, "definitions": "The barrier for holes is the channel's valence edge less the insulator's, and that for electrons is the insulator's conduction edge less the channel's. By our own rule, the glass's valence edge passes over one filled level for every 20 anions, which in oxides usually puts it 0.2 to 0.7 eV under the highest, and with nitrogen can put it further. Its conduction edge passes over up to as many empty levels that are spread over fewer than ten atoms.", "run_times": ["r²SCAN and HSE06 on the channel's crystal in our DFT code (8 atoms): 46 s on 16 vCPUs (Intel Xeon).", "melt, quench and vibrations of the glass with PET-MAD, 6 runs (100 atoms): 1,968 to 2,043 s each on 4 vCPUs (AMD EPYC).", "r²SCAN relaxation of the glass in our DFT code, 6 runs (100 atoms): 74 to 296 s each on 16 vCPUs (AMD EPYC).", "levels of the glass in our DFT code, once with HSE06 and twice with dielectric-dependent PBE0, 6 runs (100 atoms): 212 to 437 s each on 16 vCPUs (AMD EPYC, Intel Xeon).", "melt and quench of the insulator on the channel with PET-MAD, 10 runs (230 atoms): 537 to 1,473 s each on 16 vCPUs (AMD EPYC, Intel Xeon).", "r²SCAN relaxation of the stack in our DFT code, 10 runs (230 atoms): 190 to 780 s each on 16 vCPUs (AMD EPYC, Intel Xeon)."]}